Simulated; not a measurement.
{"formula": "CrSbS2", "space_group": "R-3m", "property": "Bader charges", "method": {"name": "r²SCAN, with Bader's analysis of the density", "program": "our DFT code", "known_error": "In our tests on over 100 crystals, our DFT code's and VASP's mean charges of an element differed by 0.01 e in the median, and by about 0.3 e at most, in perchlorates, where our DFT code's match a calculation with all the electrons."}, "notes": ["A Bader charge is not an oxidation state: in a salt it's usually smaller, and in an alloy it also counts how the atoms share the space.", "Our own script averages the atoms' charges, and gives any maximum of the density on a bond between two like atoms of a non-metal or metalloid to those atoms.", "Electrons between the atoms, as in an electride, count as an atom's unless the density has a maximum there.", "The values leave out spin–orbit coupling.", "The remaining notes are on the crystal's structure and ground state.", "Without a U, r²SCAN can turn an insulating sulfide or selenide with moments into a metal, as r²SCAN did GaV₄S₈ in our tests, though most such metals had no gap in HSE06 either.", "r²SCAN can give a metal moments that are too large, or that the real one lacks, and can choose the wrong order."], "values": {"mean_charges_e": {"Cr": 1.41, "Sb": 0.47, "S": -0.94}, "mean_basin_volumes_Å3": {"Cr": 9.4, "Sb": 29.1, "S": 22.8}}, "structure": {"cell": {"a": 3.477, "c": 24.065}, "sites": [["Cr", "3a", 0, 0, 0], ["Sb", "3b", 0, 0, 0.5], ["S", "6c", 0, 0, 0.3871]], "relaxed_in": "r²SCAN", "starting_structure": "a calculated one from the Alexandria database"}, "ground_state": {"method": "r²SCAN", "program": "our DFT code", "energy_above_hull_meV_per_atom": 45, "magnetic_order": "antiferromagnetic"}, "run_times": {"this_property": ["Our DFT code, r²SCAN single point with Bader charges (8 atoms, 1,600 k-points, spin-polarised): 38 s on 16 vCPUs (AMD EPYC)."]}}